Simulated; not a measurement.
{"formula": "CuTiF6", "space_group": "I4/mmm", "property": "a calculation that gave no result", "of": {"calculation": "magnetocrystalline anisotropy", "settings": {"functional": "r2SCAN", "self-consistent": false}}, "method": {"name": "magnetocrystalline anisotropy, for the crystal as relaxed in r²SCAN+U (U = 3 eV on Cu and 1.4 eV on Ti)", "program": "dft"}, "notes": ["The remaining notes are on the crystal's structure and ground state.", "In our tests on five chlorides and bromides, the gap in r²SCAN with a U was up to 1.5 eV too narrow. We have tested no fluoride, whose gap may be several eV too narrow.", "r²SCAN+U can choose the wrong magnetic order, or give one to a crystal that really has none.", "With a U, an order of the d orbitals can distort a crystal far more than it really does."], "caution": "The crystal's structure or ground state is in some doubt; see the notes after the results.", "structure": {"cell": {"a": 5.545, "c": 7.572}, "sites": [["Cu", "2a", 0, 0, 0], ["Ti", "2b", 0, 0, 0.5], ["F", "4e", 0, 0, 0.2495], ["F", "8h", 0.263, 0.263, 0]], "relaxed_in": "r²SCAN+U (U = 3 eV on Cu and 1.4 eV on Ti)", "starting_structure": "a calculated one from the Alexandria database"}, "ground_state": {"method": "r²SCAN+U", "program": "dft", "energy_above_hull_meV_per_atom": 13, "magnetic_order": "antiferromagnetic"}, "notes_on_the_results": {"notes": ["The anisotropy is not settled, since second variation couldn't be solved, and self-consistent runs alone aren't made for an order of so low a symmetry. The finest k-mesh has 42 points, with a smearing of 0.05 eV.", "The remaining notes are on the crystal's structure and ground state.", "The crystal's relaxation began in space group Fm-3m with 8 atoms in the primitive cell, and didn't keep that symmetry.", "The crystal lies 13 meV per atom above another structure of this formula, one built by analogy in space group P-1."]}, "run_times": {"this_calculation": ["r²SCAN single point with force-theorem magnetic anisotropy, stopped by an error (16 atoms, 42 k-points, spin-polarised): 23 s on 16 vCPUs (AMD EPYC).", "r²SCAN single point (16 atoms, 42 k-points, spin-polarised): 32 s on 4 vCPUs (AMD EPYC).", "pymatgen, Ewald sums of magnetic dipoles: 1 s on 4 vCPUs (AMD EPYC).", "Together these used 8.3 vCPU-minutes."]}}